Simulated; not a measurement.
{"formula": "Fr2Fe3F8", "space_group": "C2/m", "property": "magnetic ground state among collinear orders", "method": {"name": "r²SCAN+U (U = 2.5 eV on Fe)", "program": "dft", "known_error": "On oxides and halides with a U in our tests, it told rightly whether a magnet has a net moment or is an antiferromagnet in 158 of 184, missed measured ordered moments by 0.3 μB on average, and gave an order to 10 of 11 that really have none."}, "notes": ["The moments are spins alone, and a site's is that within a sphere whose radius is about 0.4 of its atom's shortest bond.", "A label such as Fe1 counts that element's sites, in the structure's order.", "The values with spin–orbit coupling rest on a further run, with no atom moved and the spins started along c. All the others leave it out.", "Nearly all the compounds of Fr from which the hull is built are copies of like elements' compounds, so a missing competing phase is likelier than usual.", "In our tests on five chlorides and bromides, the gap in r²SCAN with a U was up to 1.5 eV too narrow. We have tested no fluoride, whose gap may be several eV too narrow."], "caution": "Some of these results are doubtful; see the notes after them.", "values": {"magnetic_order": "ferromagnetic", "kind_of_order_is_decided_in_this_method": false, "net_moment_μB_per_formula_unit": 12.0, "magnetisation_T": 0.57, "site_moments_μB": {"Fe1": 3.49, "Fe2": 3.46, "F1": 0.06, "F2": 0.06, "F3": 0.07}, "with_spin_orbit": {"sizes_of_spin_moments_μB": {"Fe": 3.47}, "net_spin_moment_μB_per_formula_unit": 11.99}, "without_it_on_the_same_k_points": {"sizes_of_spin_moments_μB": {"Fe": 3.47}, "net_spin_moment_μB_per_formula_unit": 12.0}, "list_of_orders": [{"order": "spins opposed in none of the Fe2–Fe2 pairs at 3.25 Å, half of the Fe1–Fe2 pairs at 3.26 Å and all of the Fe2–Fe2 pairs at 7.06 Å", "energy_meV_per_magnetic_atom": -0.1}, {"order": "spins opposed in none of the Fe2–Fe2 pairs at 3.25 Å, half of the Fe1–Fe2 pairs at 3.26 Å and none of the Fe2–Fe2 pairs at 7.06 Å", "energy_meV_per_magnetic_atom": -0.1}, {"order": "spins opposed in none of the Fe2–Fe2 pairs at 3.25 Å, all of the Fe1–Fe2 pairs at 3.26 Å and none of the Fe2–Fe2 pairs at 7.06 Å", "energy_meV_per_magnetic_atom": -0.1}, {"order": "parallel spins", "energy_meV_per_magnetic_atom": 0}, {"order": "spins opposed in all of the Fe2–Fe2 pairs at 3.25 Å, half of the Fe1–Fe2 pairs at 3.26 Å and all of the Fe2–Fe2 pairs at 7.06 Å", "energy_meV_per_magnetic_atom": 0.9}]}, "structure": {"cell": {"a": 14.117, "b": 6.651, "c": 5.549, "beta": 108.65}, "sites": [["Fr", "4i", 0.279, 0, 0.8131], ["Fe", "2a", 0, 0, 0], ["Fe", "4h", 0, 0.256, 0.5], ["F", "4i", 0.0801, 0, 0.3981], ["F", "4i", 0.4059, 0, 0.4918], ["F", "8j", 0.0789, 0.2098, 0.8688]], "relaxed_in": "r²SCAN+U (U = 2.5 eV on Fe)", "starting_structure": "a guess, made by putting other elements into a known structure and scaling its cell"}, "ground_state": {"method": "r²SCAN+U", "program": "dft", "energy_above_hull_meV_per_atom": 32}, "notes_on_the_results": {"notes": ["By their coarse meshes of k-points, the list's energies can be several meV off.", "The magnetic order is undecided, since the lowest states are too close to rank with confidence. One of them has a net moment of 4.0 μB per formula unit, and the values are for another.", "No state is clearly lower than this one, of those found from 14 collinear starts. The list's distances and energies, per Fe, are from rougher runs with fewer k-points, on the structure relaxed from parallel spins. With the two compared states relaxed and with the full k-points, the lowest of them lies 0.1 meV per Fe below this state, which is too little to count. In the rougher runs, an opposed order at 0.0 meV per Fe has a gap in r²SCAN+U that is 0.12 eV wider than parallel spins'. The list leaves out further states, from −0.1 up.", "The electrons with a U may settle in several states, and this is the lowest that a search found in this cell."]}}